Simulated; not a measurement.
{"series": "Capture at the levels of Mn_Ge in germanium", "what_changes": "the charge", "about": "These values are gathered from the members' own records, and the series may have further members that aren't given here. A pair of members is compared in the methods that have both. The methods disagree on it if two put it in opposite orders, each by more than any stated margin, and it's otherwise too close to tell if one is within that margin. Signs are counted likewise. A percentage is null where the mean size is within the margin. Agreement between methods doesn't show that they're right.", "quantities": [{"quantity": "the level above the valence band, in eV", "methods_and_checks": ["DFT, in supercells of 120 to 224 sites, with the screened hybrid HSE06, r²SCAN with 1/ε∞ of exact exchange (DD-r²SCAN), the middle-range hybrid HISS and plain r²SCAN. Each has its own band edges and its own curves, along the line between the two charges' minima. A small v is a vacancy. HSE06's levels passed their lab check, missing 55 measured ones, mostly in Si, Ge and GaN, by 0.13 eV on average (10% of the gap), while HISS's and r²SCAN's failed it. HSE06's differences within a host missed by 0.14 eV, nearly their own mean size, its only three in oxides were about 0.4 eV too shallow, and no gate oxide or silicon nitride was checked."], "members": [{"member": "(0/-1)", "note": "Its own record has further notes.", "HSE06": 0.19, "DD-r²SCAN": 0.22, "r²SCAN": 0.18}, {"member": "(-1/-2)", "HSE06": 0.38, "HISS": 0.45}]}, {"quantity": "the mean of the two charges' relaxation energies, in eV", "methods_and_checks": ["DFT, in supercells of 120 to 224 sites, with the screened hybrid HSE06, r²SCAN with 1/ε∞ of exact exchange (DD-r²SCAN), the middle-range hybrid HISS and plain r²SCAN. Each has its own band edges and its own curves, along the line between the two charges' minima. A small v is a vacancy. These missed their lab check: 20 in HSE06, mostly in GaN, were too large by 0.17 eV on average (53% of their mean), as an offset and not a factor, though changes within a host were good to 28%."], "members": [{"member": "(0/-1)", "note": "Its own record has further notes."}, {"member": "(-1/-2)"}]}, {"quantity": "the classical barrier to capturing an electron, in eV, where the level is in the gap and the curves give one under 2.5", "methods_and_checks": ["DFT, in supercells of 120 to 224 sites, with the screened hybrid HSE06, r²SCAN with 1/ε∞ of exact exchange (DD-r²SCAN), the middle-range hybrid HISS and plain r²SCAN. Each has its own band edges and its own curves, along the line between the two charges' minima. A small v is a vacancy. These missed their lab check: half of 16 in HSE06 were 0.12 to 2.3 eV where the measured activation energy is under 0.09, so a high one doesn't show that the real capture is slow."], "members": [{"member": "(0/-1)", "note": "Its own record has further notes. HSE06's, DD-r²SCAN's, HISS's and r²SCAN's rest on an extended curve."}, {"member": "(-1/-2)", "r²SCAN": 0.01}]}, {"quantity": "the classical barrier to capturing a hole, in eV, where the level is in the gap and the curves give one under 2.5", "methods_and_checks": ["DFT, in supercells of 120 to 224 sites, with the screened hybrid HSE06, r²SCAN with 1/ε∞ of exact exchange (DD-r²SCAN), the middle-range hybrid HISS and plain r²SCAN. Each has its own band edges and its own curves, along the line between the two charges' minima. A small v is a vacancy. These missed their lab check: half of 16 in HSE06 were 0.12 to 2.3 eV where the measured activation energy is under 0.09, so a high one doesn't show that the real capture is slow."], "members": [{"member": "(0/-1)", "note": "Its own record has further notes. HSE06's, DD-r²SCAN's and HISS's rest on an extended curve."}, {"member": "(-1/-2)", "note": "HSE06's, DD-r²SCAN's, HISS's and r²SCAN's rest on an extended curve."}]}]}